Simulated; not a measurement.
{"formula": "InN", "space_group": "P6_3mc", "property": "sound speeds, the Debye temperature, and rough estimates of the thermal conductivity", "method": {"name": "Christoffel's equation for sound, starting from the crystal as relaxed in vdW-DF3-opt2", "program": "VASP 6.6.1", "run_in": "vdW-DF3-opt2", "by_quantity": ["Debye temperature, longitudinal speed of sound, transverse speed of sound: vdW-DF3-opt2, from the elastic constants"], "in_general": "The elastic constants, from strained cells in the ground state's own method, give the speeds and the Debye temperature. Cahill's model gives the conductivity of a glass, and Slack's formula a rough one for the crystal, with no scattering calculated and the anharmonicity guessed from Poisson's ratio. In our test on 51 measured crystals, with r²SCAN's elastic constants, Slack's was typically off by a factor of 2.6, either way. The ground state's own program gives the stresses. Our own scripts fit the elastic constants to them, and apply the published formulas."}, "values": {"longitudinal_sound_speed_of_a_polycrystal_in_km/s": 5.41, "shear_sound_speed_of_a_polycrystal_in_km/s": 2.78, "Debye_mean_of_the_sound_speeds_in_km/s": 3.11, "highest_sound_speed_in_any_direction_in_km/s": 5.61, "lowest_sound_speed_in_any_direction_in_km/s": 2.61, "acoustic_impedance_of_a_polycrystal_in_MRayl": 36.8, "Debye_temperature_from_the_elastic_constants_in_K": 370, "least_lattice_thermal_conductivity_at_300_K_by_Cahill's_model_in_W/(m_K)": 0.87, "lattice_thermal_conductivity_at_300_K_by_Slack's_formula_in_W/(m_K)": null}, "structure": {"cell": {"a": 3.554, "c": 5.752}, "sites": [["In", "2b", "1/3", "2/3", 0], ["N", "2b", "1/3", "2/3", 0.3784]], "relaxed_in": "vdW-DF3-opt2", "starting_structure": "a measured one from the Crystallography Open Database"}, "notes_on_the_results": {"notes": ["Sound, from the elastic constants by VASP's vdW-DF3-opt2: in a polycrystal 5.41 km/s lengthwise and 2.78 in shear, from a bulk modulus of 128 GPa, a shear modulus of 52.7 GPa and a density of 6.80 g/cm³. Its acoustic impedance is 36.8 MRayl.", "The three waves' speeds in km/s are 5.50, 2.79 and 2.61 along a; 5.61, 2.61 and 2.61 along c. Over all directions they range from 2.61 to 5.61.", "Debye temperature: 370 K, from a mean speed of 3.11 km/s, which is over the single crystal's directions and weights the slowest waves most.", "Cahill's model gives 0.87 W/(m K) at 300 K for the conductivity that its lattice would have as a glass, which is roughly the least that it could have.", "In vdW-DF3-opt2 it is a metal, whose electrons carry and scatter heat, so Slack's estimate is left out."]}, "run_times": {"this_calculation": ["The learned potential PET-OMat, finite-difference Hessian to precondition DFT's relaxation, 4 runs (4 atoms): 8 to 10 s each on 4 vCPUs, summing to 38 s.", "VASP, vdW-DF3-opt2 relaxation in a fixed cell for the elastic constants, 4 runs (4 atoms, 5,733 k-points, 3 steps): 2.4 to 16 min each on 16 vCPUs, summing to 35 min.", "Together these used 9.3 vCPU-hours."]}}